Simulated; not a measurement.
{"formula": "MgRh4Sn2", "space_group": "R-3m", "property": "optical response and colour of a metal", "method": {"name": "r²SCAN", "program": "dft", "known_error": "In our tests on 21 metals, its reflectance near 633 nm missed the measured one by 4 percentage points in the median, but by 19 to 28 in copper, TiN and AuAl₂, and in an earlier test by 38 in VN."}, "notes": ["The spectrum is that of independent particles, without local fields or spin–orbit coupling. The free electrons' damping isn't calculated, but taken as 0.1 eV. The transitions between bands are smeared by 0.1 eV, and their lifetimes, which would smooth peaks and dips, are left out.", "A reflectance is a flat surface's at normal incidence, and the colour is that of its mirror reflection in daylight. They and ε are means over polarisations. The film is free-standing and has that mean ε, and the sunlight is AM1.5G. The sphere is far smaller than the wavelength, and a value for a range is a mean over photon energy.", "The lowest plasmon is taken as the first energy at which ε₁ rises through zero with an ε₂ under 2, or under 5 if that zero is sharp. The strongest peak of energy loss can lie far higher. Over 8 eV ε₁ often grazes zero, so the plasmon can be many eV wide, and another zero could have counted. Its energy hasn't been tested against measurement."], "structure": {"cell": {"a": 4.351, "c": 21.406}, "sites": [["Mg", "3a", 0, 0, 0], ["Rh", "6c", 0, 0, 0.1248], ["Rh", "6c", 0, 0, 0.3749], ["Sn", "6c", 0, 0, 0.2467]], "relaxed_in": "r²SCAN", "starting_structure": "a calculated one from the Alexandria database"}, "values": {"unscreened_plasma_energy_of_free_electrons_eV": 5.22, "least_unscreened_plasma_energy_over_polarisations_eV": 5.07, "polarisation_of_plasmon_and_onset": "none, as they are those of the mean ε", "lowest_plasmon_eV": 17.27, "interband_onset_eV": null, "reflectance_percent": {"450 nm": 47, "550 nm": 48, "633 nm": 58, "650 nm": 58}, "permittivity_at_633_nm": {"ε1": -5.1, "ε2": 16}, "interband_ε2": {"0.5 eV": 29, "0.75 eV": 21, "1 eV": 19, "1.25 eV": 20, "1.5 eV": 20, "2 eV": 15, "3 eV": 11, "5 eV": 5.4}, "plasmonic_quality_−ε1/ε2_at_633_nm": 0.31, "colour_CIELAB": {"L*": 76, "a*": 5, "b*": 4, "C*": 7}, "sunlight_absorbed_by_an_opaque_piece_percent": 43, "daylight_through_a_10_nm_film_percent": 32, "width_of_hyperbolic_range_eV": 0.0, "absorption_of_a_small_sphere_in_water_um2_per_um3": {"400 to 700 nm": 19, "700 to 1350 nm": 6.7}, "mean_interband_ε2_from_800_to_2500_nm": 21}, "ground_state": {"method": "r²SCAN", "program": "dft", "energy_above_hull_meV_per_atom": 78, "magnetic_order": "none"}, "notes_on_the_results": {"notes": ["The free electrons' plasma energy is 5.22 eV (5.3 across c and 5.1 along c). The mean ε₁ first rises through zero at 2.48 eV, but with an ε₂ of 12 that is too damped to count as a plasmon. The lowest zero that is sharp, or has little loss, is the plasmon at 17.27 eV.", "The mean ε₂ of the transitions between bands is already over 1 at 0.3 eV, the lowest energy that is looked at, so no onset is given. A clear window, in which it stays under 1 just above the plasmon, is looked for only where the plasmon lies under 5 eV.", "At 633 nm, depending on the polarisation, it reflects 58% across c and 56% along c, a contrast of 3 points by the unrounded values.", "The absorption of a small sphere of it in water has no strong, clear peak between 0.5 and 5 eV, but rises to 76 μm² per μm³ by 5 eV. The sphere's plasmon needs ε₁ near −3.5 and a small ε₂.", "From 5.34 eV to 5.54 eV, ε₁ is negative for one polarisation and positive for another, and that is the widest of several such stretches. But to count as hyperbolic it has to be larger in size than ε₂ in both, and no such range is 0.05 eV wide. Within that stretch it comes nearest at 5.44 eV, where ε is 0.04 + 5.2i across c and −0.06 + 5.1i along c."]}, "run_times": {"this_property": ["r²SCAN single point with independent-particle optics (7 atoms, 500 k-points, 110 bands, k·p interpolation between the k-points): 85 s on 4 vCPUs (AMD EPYC)."]}}